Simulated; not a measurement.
{"formula": "BaMg2Ru2O7", "space_group": "I4/mmm", "property": "electric field gradients and quadrupole couplings", "method": {"name": "r²SCAN", "program": "dft", "known_error": "In our tests on 74 crystals, none a known magnet or with a U, 83 quadrupole couplings lay typically 10% from the measured ones, but small ones can be far off, and in four salts with nearly degenerate d orbitals Fe's Mössbauer splittings were mostly 1.6 to 3 times too large."}, "notes": ["The gradients are for atoms at rest. Vzz is the tensor's principal value of largest size. A coupling is the size of eQVzz/h, for the isotope's tabulated quadrupole moment Q (Stone, IAEA, INDC(NDS)-0833, 2021). A site's number counts its element's sites in the structure's order.", "The gradients are those of the magnetic state, whose order, uneven filling of the orbitals or slight distortion can give a site a gradient or an asymmetry that the structure's symmetry forbids. Where it makes a site's atoms differ, the largest is given. An NQR line leaves out the hyperfine field of that order, which would split it.", "The remaining notes are on the crystal's structure and ground state.", "Without a U, r²SCAN can turn an insulating oxide or halide with moments into a metal.", "r²SCAN can give a metal moments that are too large, or that the real one lacks, and can choose the wrong order."], "caution": "Some of these results are doubtful; see the notes after them.", "structure": {"cell": {"a": 4.04, "c": 16.833}, "sites": [["Ba", "2a", 0, 0, 0], ["Mg", "4d", 0, 0.5, 0.25], ["Ru", "4e", 0, 0, 0.3845], ["O", "2b", 0, 0, 0.5], ["O", "4e", 0, 0, 0.2654], ["O", "8g", 0, 0.5, 0.1229]], "relaxed_in": "r²SCAN", "starting_structure": "a calculated one from the Alexandria database"}, "values": {"sites": {"Ba": {"Vzz_1e21_V_per_m2": -5.58, "asymmetry": 0.0, "isotope": "137Ba", "quadrupole_coupling_size_MHz": 31.8, "highest_NQR_line_MHz": 15.9}, "Mg": {"Vzz_1e21_V_per_m2": 1.17, "asymmetry": 0.0, "Vzz_axis": "along c (towards a neighbouring O)", "isotope": "25Mg", "quadrupole_coupling_size_MHz": 5.64, "highest_NQR_line_MHz": 1.69}, "Ru": {"Vzz_1e21_V_per_m2": -5.62, "asymmetry": 0.0, "isotope": "101Ru", "quadrupole_coupling_size_MHz": 62.5, "highest_NQR_line_MHz": 18.7}, "O1": {"Vzz_1e21_V_per_m2": 7.17, "asymmetry": 0.0, "isotope": "17O", "quadrupole_coupling_size_MHz": 4.44, "highest_NQR_line_MHz": 1.33}, "O2": {"Vzz_1e21_V_per_m2": 6.54, "asymmetry": 0.0, "isotope": "17O", "quadrupole_coupling_size_MHz": 4.05, "highest_NQR_line_MHz": 1.21}, "O3": {"Vzz_1e21_V_per_m2": 11.8, "asymmetry": 0.23, "isotope": "17O", "quadrupole_coupling_size_MHz": 7.32, "highest_NQR_line_MHz": 2.17}}}, "ground_state": {"method": "r²SCAN", "program": "dft", "energy_above_hull_meV_per_atom": 68, "magnetic_order": "antiferromagnetic", "kind_of_order_is_decided_in_this_method": false}, "notes_on_the_results": {"notes": ["At Ba, Ru, O1, O2 and O3, a coarser mesh of k-points may change the gradient by up to a quarter, or by 0.04 × 10²¹ V/m² where it is small.", "The remaining notes are on the crystal's structure and ground state.", "The magnetic order is undecided, since the lowest states are too close to rank with confidence.", "The ground state leaves out spin–orbit coupling, which is strong on Ru, and can change or remove the moments, and with them the order and any gap."]}, "run_times": {"this_property": ["r²SCAN single point with electric field gradients, 2 runs (24 atoms, spin-polarised): 28 s (288 k-points) and 84 s (676 k-points) on 16 vCPUs."]}}